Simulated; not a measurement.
{"formula": "TbN", "space_group": "Fm-3m", "property": "the elastic constants, and the bulk, shear and Young's moduli", "method": {"name": "small strains, starting from the crystal as relaxed in optB86b-vdW", "program": "VASP 6.6.1", "run_in": "optB86b-vdW", "as_run": ["VASP strained the relaxed crystal, in optB86b-vdW."], "in_general": "The cell is strained slightly along each independent direction, its atoms are relaxed, and the elastic constants are read from the stresses, in the ground state's own method and magnetic order. The moduli are Hill's means for a dense polycrystal at 0 K. They say how a perfect crystal gives at first, and nothing of when it yields or breaks. Our DFT code, VASP or ABINIT gives the forces and stresses, and our own scripts fit the constants to them. Outside our DFT code they also relax the atoms, and they correct VASP's stress for its cutoff.", "caveats": ["Our PAW files hold the 4f electrons of Tb in the core, as those of a trivalent ion, so its 4f moments and levels are left out unless a method treats that shell by name."]}, "notes": ["VASP strained the relaxed crystal, in optB86b-vdW."], "values": {"bulk_modulus_in_GPa": 169, "shear_modulus_in_GPa": 127, "Young's_modulus_in_GPa": 305}, "structure": {"cell": {"a": 4.916}, "sites": [["Tb", "4a", 0, 0, 0], ["N", "4b", 0.5, 0.5, 0.5]], "relaxed_in": "optB86b-vdW", "starting_structure": "a measured one from the Crystallography Open Database"}, "notes_on_the_results": {"notes": ["Elastic constants in GPa (atoms relaxed under strains of about 2%): C₁₁ = 358, C₁₂ = 75.3, C₄₄ = 118.", "A polycrystal, by Hill's mean: bulk modulus 169 GPa, shear modulus 127 GPa, Young's modulus 305 GPa, Poisson's ratio 0.20."]}, "run_times": {"this_calculation": ["The learned potential PET-OMat, finite-difference Hessian to precondition DFT's relaxation, 2 runs (2 atoms): 1 s each on 4 vCPUs (Intel Xeon).", "VASP, optB86b-vdW relaxation in a fixed cell for the elastic constants, 2 runs (2 atoms, 24×24×24 k-mesh, 1 step): 1.9 min each on 16 vCPUs (AMD EPYC).", "Together these used 61 vCPU-minutes."]}}